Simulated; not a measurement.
{"formula": "Sr2Cu3O4Cl2", "space_group": "I4/mmm", "property": "magnetic ordering temperature, exchange couplings and magnons", "method": {"name": "r²SCAN linear response, with a classical Monte Carlo", "program": "The DFT code and UppASD 6.0.2"}, "notes": ["These values belong to the calculated collinear order, which may well not be the real one, and another order would have others.", "The spins are turned slightly, with all the electrons free to relax, and the energy is mapped on E = −Σ J e·e over pairs of unit vectors, so a positive J favours parallel spins.", "The response leaves out the U with which the crystal was relaxed.", "The model leaves out anisotropy, which can hold a collinear order against a small gain.", "The Curie–Weiss temperature is much rougher than an ordering temperature, and can have the wrong sign where couplings compete.", "A coupling's neighbours are the number of such pairs that an atom of its first site has, on average.", "An element's sites are numbered as they come in the structure.", "The remaining notes are on the crystal's structure and ground state.", "In our tests on ten oxides and oxychlorides of divalent Cu, the gap in r²SCAN with a U missed measured ones by 0.4 eV on average, and was from 1.0 too narrow to 0.4 too wide.", "r²SCAN+U can choose the wrong magnetic order, or give one to a crystal that really has none."], "caution": "Some of these results are doubtful; see the notes after them.", "structure": {"cell": {"a": 5.459, "c": 12.688}, "sites": [["Sr", "4e", 0, 0, 0.3622], ["Cu", "2a", 0, 0, 0], ["Cu", "4c", 0, 0.5, 0], ["O", "8h", 0.2518, 0.2518, 0], ["Cl", "4d", 0, 0.5, 0.25]], "relaxed_in": "r²SCAN+U (U = 3 eV on Cu)", "starting_structure": "a measured one from the Crystallography Open Database"}, "values": {"curie_temperature_K": null, "mean_field_temperature_K": null, "curie_weiss_temperature_K": -161, "model_keeps_the_order": false, "magnon_bandwidth_meV": null, "mean_spins_with_what_they_induce_μB": {"Cu1": 1.02, "Cu2": 0.66}, "chief_couplings": [{"pair": "Cu1–Cu2", "distance_Å": 2.73, "neighbours": 4, "spins": "half opposed", "J_meV": 5.4}, {"pair": "Cu2–Cu2", "distance_Å": 3.86, "neighbours": 4, "spins": "opposed", "J_meV": -23.7}, {"pair": "Cu2–Cu2", "distance_Å": 5.46, "neighbours": 4, "spins": "parallel", "J_meV": 7.1}, {"pair": "Cu2–Cu2", "distance_Å": 7.43, "neighbours": 8, "spins": "parallel", "J_meV": 0.02}, {"pair": "Cu2–Cu2", "distance_Å": 7.72, "neighbours": 4, "spins": "parallel", "J_meV": -3.2}, {"pair": "Cu2–Cu2", "distance_Å": 8.63, "neighbours": 8, "spins": "opposed", "J_meV": -1.5}, {"pair": "Cu1–Cu1", "distance_Å": 5.46, "neighbours": 4, "spins": "parallel", "J_meV": -7.1}]}, "measured": ["The measured magnetic order is antiferromagnetic, with a small spontaneous ferromagnetic moment, by magnetisation measurements (Chou et al., Physical Review Letters, 1997).", "The measured Néel temperature is 386 K, for the copper sublattice that orders first (quoted by Babkevich et al., arXiv:1704.04287, 2017).", "A real order can be non-collinear, or repeat over a longer distance than any of the few arrangements that are calculated."], "ground_state": {"method": "r²SCAN+U", "program": "dft", "energy_above_hull_meV_per_atom": 18, "magnetic_order": "ferrimagnetic", "kind_of_order_is_decided_in_this_method": false}, "notes_on_the_results": {"notes": ["In this calculation it is an insulator, with a gap of 0.38 eV. That is judged on a k-mesh, between whose points so narrow a gap may close.", "All of one atom's couplings add up to: Cu1 −27.7, Cu2 +123 meV. In such a sum each counts as positive where it favours this order. The model fades them out between 7 and 14 Å, and each sum is of the faded ones, though the chief couplings are given whole. In the model, parallel spins lie 64 meV per spin above this order, with the structure held.", "Cooled in UppASD, the model ends in a spiral or canted state, 9.5 meV per spin below this order. That gain is 20.6% of the cooled state's energy. In that state the Cu1–Cu2 pairs at 2.73 Å that are opposed in this order have a mean cosine of 0.00, and the Cu1–Cu1 pairs at 5.46 Å that are parallel in this order have a mean cosine of −1.00.", "In a classical Monte Carlo (UppASD) the cooled state orders at 252 K, against 477 K in mean field. Since that state isn't the collinear order that was calculated, neither of its temperatures is given as a value. Couplings from small turns may not hold so far from the calculated order, so they suggest only that turning some spins would lower it. In one direction its order has next to no stiffness, since its layers or chains are hardly coupled or since couplings cancel, and a lone layer or chain of such spins never quite orders. So the Monte Carlo's figure is only an estimate: the temperature at which the order spreads across the finite sample that was simulated, or across one of its layers. Whether and where the real crystal orders would depend on its anisotropy and on quantum fluctuations, which are left out. In a ferrimagnet the Curie–Weiss temperature describes only the susceptibility far above the transition, and says little about the transition itself.", "The response is on a k-mesh of 147 points, with a smearing of 0.05 eV.", "With the same couplings, quantum spins that all had one S would have mean-field and Curie–Weiss temperatures (S + 1)/S times as large as these classical ones. But the model's moments differ in size, and if the real spins do too, no such factor holds.", "On Cu, r²SCAN's magnons are probably too high, as Sr₂CuO₂Cl₂'s are by nearly half.", "The remaining notes are on the crystal's structure and ground state.", "The magnetic order is undecided, since the lowest states are too close to rank with confidence."]}, "run_times": {"this_property": ["r²SCAN single point (11 atoms, 75 k-points, spin-polarised, light settings): 15 s on 4 vCPUs (AMD EPYC).", "r²SCAN single point with exchange couplings (11 atoms, 147 k-points, spin-polarised): 69 s on 16 vCPUs (Intel Xeon).", "UppASD, classical Heisenberg Monte Carlo temperature scan with the model's ground state (3 spins and 283 couplings per cell, supercells of some thousands of spins): 3.7 min on 2 vCPUs (AMD EPYC).", "Together these used 27 vCPU-minutes."]}}